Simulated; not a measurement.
{"title": "First ligand exchange, on α-cristobalite SiO₂(101) with 4.9 single silanols per nm²: Al₂Cl₆ binds at O–H and loses Cl as HCl", "sort": "first ligand exchange", "process": "Steps of this sort occur in a precursor's half-cycle of atomic layer deposition. These molecules and this surface are one of many combinations that were calculated for comparison, and need not be a working process.", "equation": "O–H* + Al₂Cl₆ → O–Al₂Cl₅* + HCl", "notation": "A star marks what is bound to the surface.", "surface": "α-cristobalite SiO₂(101) with 4.9 single silanols per nm²", "molecules": ["Al₂Cl₆, aluminium trichloride dimer", "HCl, hydrogen chloride"], "series": [{"series": "on several surfaces: Al₂Cl₆ binds at X–H and loses Cl as HCl", "what_changes": "the surface", "here": "α-cristobalite SiO₂(101) with 4.9 single silanols per nm²"}, {"series": "on α-cristobalite SiO₂(101) with 4.9 single silanols per nm²: M₂Cl₆ binds at O–H and loses Cl as HCl", "what_changes": "the central atom M", "here": "Al"}, {"series": "on α-cristobalite SiO₂(101) with 4.9 single silanols per nm²: Al₂L₆ binds at O–H and loses L as HL", "what_changes": "the ligand L", "here": "Cl"}, {"series": "on α-cristobalite SiO₂(101) with 4.9 single silanols per nm²: a precursor of Al binds at O–H and loses Cl as HCl", "what_changes": "the rest of the precursor", "here": "Al₂Cl₆"}], "method": {"slab": "The slab was cut from the bulk crystal, with two sheets of tetrahedra. Its lowest layers are held at the bulk's places, and their cut bonds are capped with H. Its top was annealed with the learned potential PET-MAD-S 1.6, and r²SCAN+rVV10 then chose among several forms. The cell has r²SCAN+rVV10's own lattice constants. For this record DFT relaxed all but the 40 held atoms of the slab's 112 (Si₃₂H₁₆O₆₄), in a periodic cell of 12.86 by 12.86 Å at 99° (1.63 nm²) that is 27.5 Å high. Any DFT that went into making the slab beforehand, as for its lattice constants, was done in our DFT code, another plane-wave PAW code.", "dft": "Plane-wave PAW DFT in VASP 6.6.1, with a cutoff of 500 eV, the Γ point alone, Gaussian smearing of 0.01 eV and a dipole correction. Each gas is one molecule in a box, at the same cutoff. The PAW datasets are VASP's Al, Cl_h, H_GW, O_GW_new and Si, whose projectors are applied in real space on slabs. Structures were converged on r²SCAN+rVV10's own forces, to 0.03 eV/Å unless a doubt says otherwise, by our optimiser, in which a learned potential only chooses the next point, or for some of this step's minima by a preconditioned L-BFGS on DFT's forces alone. Each energy is then a single point from a fresh start, with its total moment held at a whole number. Where a closed shell on a slab had orbitals that polarise easily, or a narrow gap, a start with opposed moments was tried too, and a triplet if that won, if the gap was narrow or, in r²SCAN+rVV10, if one atom had filled and empty levels close together. A molecule with a small gap was tried at other total moments. Other methods began from r²SCAN+rVV10's moments, and on a slab kept an open shell's total. The lowest state is given, and that search can miss a lower one. The values in HSE06-D3(BJ), rev-vdW-DF2 and RPBE are such single points on r²SCAN+rVV10's structures, and not those methods' own minima or saddles. RPBE has no dispersion term, so can put a state that dispersion binds, as it does a large adsorbed molecule, far too high. Short launches in RPBE start each run, seed its spins, and print the charges of r²SCAN+rVV10's orbitals, which they then hold still. Their energies and forces, of which VASP can warn, aren't used.", "search": "Paths were searched with the potential PET-MAD (PET-MAD-S 1.6, learned from r²SCAN without spin), with D3(BJ) added. From 16 choices of reacting atoms it relaxed 224 poses with the bonds half made, tried to climb from 39 of them to saddles, and drove the bonds from 20 other starts, and found 15 paths, repeats included. The choices were of these sorts: at an OH bonded to one Si, with that group's own hydrogen; at an OH bonded to one Si, with the proton of a neighbour, an OH bonded to one Si; at an OH bonded to one Si, with that group's own hydrogen, from a start that also touches an OH bonded to one Si. A second learned potential made 182 further searches for saddles and relaxed 200 poses of the adsorbed gas. 10 of the lowest paths were then tried in DFT. The record gives one that runs downhill from the gas if there is one, and otherwise the lowest, preferring those without side reactions. Each saddle has a negative curvature in DFT, and was followed down on both sides. A lower path, or another reaction altogether, may exist. Any barrier between the gas and the path's start wasn't searched for in DFT.", "zero_point_terms": "They are harmonic, from the vibrations of 11 atoms at and around the reacting bonds, with all the others held. Each is for r²SCAN+rVV10's own states, and needn't suit a method whose value is between others. DFT's are from central differences of 0.03 Å, which soften the turning of an X–H, so that a free H₂'s or HF's reads up to about 200i cm⁻¹. "}, "known_errors": ["This sort of step missed our check against measurements. Against 4 measured apparent activation energies, of silanes with silica's OH and of water with Al–CH₃, with zero-point terms added, r²SCAN+rVV10 was off by 0.27 eV on average (31% of their mean size), and too low in 2. On the same structures the error was 0.26 eV (30%) in HSE06-D3(BJ), 0.28 eV (33%) in rev-vdW-DF2, 0.48 eV (56%) in RPBE. Of 5 differences over 0.3 eV between those cases, r²SCAN+rVV10 had the right sign in 3, and was off by 0.45 eV (55%) on average. One reference was measured in supercritical CO₂, and one is our slope through two measured rates. No barrier of a metal precursor, or on a nitride, was checked. As a rough test of energies, one molecule's ligand exchanges in r²SCAN+rVV10 released this share of a whole cycle's measured heat, which includes the film's condensation: 72% for Al₂O₃. These checks, and any counts of repeated searches, are from calculations in our DFT code, another code. On our DFT code's structures for 81 cases, VASP's barriers and energies differed from that code's by a mean 0.016 eV in r²SCAN+rVV10 (1.4% of their mean size), by 0.009 eV or less in HSE06-D3(BJ) and RPBE (under 1%), and by 0.031 eV in rev-vdW-DF2 (3%). In the 38 quickest of 64 cases that were repeated whole, r²SCAN+rVV10's values differed by a median 0.013 eV (1%). But three of those searches ended with another path or site, and had values up to fourfold, or 1.5 eV, apart.", "In 97 random steps of this kind, searched with one potential, a second search with twice the tries found a path more than 0.1 eV lower, or one with no barrier, in 16, where barriers averaged 0.9 eV. Three slower ones hadn't ended, and neither search can find a mechanism that wasn't among its routes.", "In our DFT code, a finer k-mesh moved barriers and reaction energies by under 0.01 eV on average (under 1%), and by 0.17 eV at most.", "Energies are electronic ones, extrapolated to no smearing, with no zero-point, thermal or entropy terms and no spin–orbit coupling. They hold for this slab and coverage, and the slab's size wasn't varied for this case."], "doubts": ["Some of these results are doubtful; see the notes after them."], "reacting_bonds": {"site_and_mechanism": "at an OH bonded to one Si, with that group's own hydrogen", "bonds_to_form": ["H109–Cl114", "Al113–O105"], "bonds_to_break": ["O105–H109"], "bonds_free_to_break_or_stay": ["Al113–Cl114", "Al113–Cl116"]}, "outcome": "One saddle was found on the path. The path's largest rise is from the path's start to the products apart.", "values": [{"quantity": "barrier", "definition": "The energy of the saddle less that of the path's start.", "eV": {"r²SCAN+rVV10": 0.53, "HSE06-D3(BJ)": 0.54, "rev-vdW-DF2": 0.45, "RPBE": 0.36}, "agreement": "The slab's 3 methods with dispersion span 0.09 eV, or 17% of r²SCAN+rVV10's value.", "zero_point_term_to_add_eV": {"r²SCAN+rVV10": -0.15}}, {"quantity": "saddle's energy from the gas", "definition": "The energy of the saddle less that of the reactants apart. It's negative where the saddle lies below the gas's level.", "eV": {"r²SCAN+rVV10": -0.82, "HSE06-D3(BJ)": -0.85, "rev-vdW-DF2": -0.73, "RPBE": 0.66}, "agreement": "The slab's 3 methods with dispersion agree on the sign, and span 0.12 eV, or 15% of r²SCAN+rVV10's value. RPBE, without dispersion, has the opposite sign to r²SCAN+rVV10.", "zero_point_term_to_add_eV": {"r²SCAN+rVV10": -0.1}}, {"quantity": "reverse barrier", "definition": "The energy of the saddle less that of the path's end.", "eV": {"r²SCAN+rVV10": 0.23, "HSE06-D3(BJ)": 0.29, "rev-vdW-DF2": 0.23, "RPBE": 0.39}, "agreement": "The slab's 3 methods with dispersion span 0.06 eV, or 26% of r²SCAN+rVV10's value.", "zero_point_term_to_add_eV": {"r²SCAN+rVV10": -0.05}}, {"quantity": "largest rise", "definition": "Each method's own largest rise from one state to a later one, between the reactants and the products, among the states that it calculated. In r²SCAN+rVV10 it's from the path's start to the products apart.", "eV": {"r²SCAN+rVV10": 0.57, "HSE06-D3(BJ)": 0.54, "rev-vdW-DF2": 0.46, "RPBE": 0.66}, "agreement": "The slab's 3 methods with dispersion span 0.11 eV, or 19% of r²SCAN+rVV10's value.", "zero_point_term_to_add_eV": {"r²SCAN+rVV10": -0.14}}, {"quantity": "adsorption energy", "definition": "The energy of the path's start less that of the reactants apart. It's negative where the gas binds. The value includes a change in the gas, in which Al113–Cl116 parted. Places near the reacting sites were searched, and DFT also began from the lowest pose of a separate search over the whole face.", "eV": {"r²SCAN+rVV10": -1.35, "HSE06-D3(BJ)": -1.4, "rev-vdW-DF2": -1.18, "RPBE": 0.3}, "agreement": "The slab's 3 methods with dispersion agree on the sign, and span 0.22 eV, or 16% of r²SCAN+rVV10's value. RPBE, without dispersion, has the opposite sign to r²SCAN+rVV10.", "zero_point_term_to_add_eV": {"r²SCAN+rVV10": 0.05}}, {"quantity": "reaction energy", "definition": "The energy of the products apart less that of the reactants apart. It's negative where the step releases energy. The surface after was relaxed from this path's end, and may not be in its lowest form.", "eV": {"r²SCAN+rVV10": -0.78, "HSE06-D3(BJ)": -0.87, "rev-vdW-DF2": -0.72, "RPBE": 0.15}, "agreement": "The slab's 3 methods with dispersion agree on the sign, and span 0.15 eV, or 19% of r²SCAN+rVV10's value. RPBE, without dispersion, has the opposite sign to r²SCAN+rVV10.", "zero_point_term_to_add_eV": {"r²SCAN+rVV10": -0.1}}, {"quantity": "reaction energy to the lowest product found", "definition": "The same equation's energy, to the lowest product of a separate search over sites and conformers, which a learned potential proposed and DFT relaxed. No path to that product was calculated. This case's series take this value. Its route or site, before it relaxed: at an OH bonded to one Si, with that group's own hydrogen, from a start that also touches an OH bonded to one Si. In it O98 is bonded to H102, Si74 and Al113; O105 is bonded to Si81, Al113 and Al117; Al113 is bonded to O105, O98, Cl115, Cl114 and Cl120; Al117 is bonded to O105, Cl118, Cl119 and Cl120.", "eV": {"r²SCAN+rVV10": -1.2, "HSE06-D3(BJ)": -1.27, "rev-vdW-DF2": -1.05, "RPBE": 0.12}, "agreement": "The slab's 3 methods with dispersion agree on the sign, and span 0.22 eV, or 18% of r²SCAN+rVV10's value. RPBE, without dispersion, has the opposite sign to r²SCAN+rVV10."}, {"quantity": "reaction energy before anything leaves", "definition": "The energy of the path's end less that of the reactants apart.", "eV": {"r²SCAN+rVV10": -1.06, "HSE06-D3(BJ)": -1.14, "rev-vdW-DF2": -0.96, "RPBE": 0.27}, "agreement": "The slab's 3 methods with dispersion agree on the sign, and span 0.18 eV, or 17% of r²SCAN+rVV10's value. RPBE, without dispersion, has the opposite sign to r²SCAN+rVV10.", "zero_point_term_to_add_eV": {"r²SCAN+rVV10": -0.05}}, {"quantity": "desorption energy of what leaves", "definition": "The energy of the products apart less that of the path's end. It includes the surface's relaxation afterwards, and no barrier to it was searched for.", "eV": {"r²SCAN+rVV10": 0.27, "HSE06-D3(BJ)": 0.28, "rev-vdW-DF2": 0.24, "RPBE": -0.12}, "agreement": "The slab's 3 methods with dispersion agree on the sign, and span 0.04 eV, or 15% of r²SCAN+rVV10's value. RPBE, without dispersion, has the opposite sign to r²SCAN+rVV10.", "zero_point_term_to_add_eV": {"r²SCAN+rVV10": -0.04}}], "rate_constants": {"about": "log₁₀ of rates in s⁻¹ over one saddle at one site, by harmonic transition-state theory. Each takes its method's energies, and r²SCAN+rVV10's quantum vibrations of the atoms that the zero-point terms cover, with those under 50 cm⁻¹ raised to that. The spread is that of the methods with dispersion. It isn't the whole error, since tunnelling, other paths, anharmonic motion and the other atoms' entropy are left out. None is given where a barrier is too low for the theory, or from a molecule that the method binds by under 3kT. They haven't been checked against measurements, and aren't rates of growth or etching.", "tables": [{"of": "From the path's start over the saddle. The molecule can desorb instead, so this doesn't rank gases by how readily they react.", "rates": [{"celsius": 100, "log10_per_second": {"r²SCAN+rVV10": 7.5, "HSE06-D3(BJ)": 7.4, "rev-vdW-DF2": 8.6, "RPBE": null}, "spread_in_decades": 1.2}, {"celsius": 200, "log10_per_second": {"r²SCAN+rVV10": 8.7, "HSE06-D3(BJ)": 8.6, "rev-vdW-DF2": 9.5, "RPBE": null}, "spread_in_decades": 0.9}, {"celsius": 300, "log10_per_second": {"r²SCAN+rVV10": 9.4, "HSE06-D3(BJ)": 9.3, "rev-vdW-DF2": 10.1, "RPBE": null}, "spread_in_decades": 0.8}, {"celsius": 400, "log10_per_second": {"r²SCAN+rVV10": 10.0, "HSE06-D3(BJ)": 9.9, "rev-vdW-DF2": 10.6, "RPBE": null}, "spread_in_decades": 0.7}]}, {"of": "Backwards from the path's end over the saddle. The molecule can desorb instead, so this doesn't rank gases by how readily they react.", "rates": [{"celsius": 100, "log10_per_second": {"r²SCAN+rVV10": 9.4, "HSE06-D3(BJ)": 8.6, "rev-vdW-DF2": 9.5, "RPBE": null}, "spread_in_decades": 0.9}, {"celsius": 200, "log10_per_second": {"r²SCAN+rVV10": 9.9, "HSE06-D3(BJ)": 9.3, "rev-vdW-DF2": 10.0, "RPBE": null}, "spread_in_decades": 0.7}, {"celsius": 300, "log10_per_second": {"r²SCAN+rVV10": 10.2, "HSE06-D3(BJ)": 9.7, "rev-vdW-DF2": 10.3, "RPBE": null}, "spread_in_decades": 0.6}, {"celsius": 400, "log10_per_second": {"r²SCAN+rVV10": 10.5, "HSE06-D3(BJ)": 10.0, "rev-vdW-DF2": 10.5, "RPBE": null}, "spread_in_decades": 0.5}]}]}, "notes": ["HSE06-D3(BJ)'s exact exchange is on VASP's coarser grid (PRECFOCK = Fast). "], "states": {"about": "All of these are r²SCAN+rVV10's, unless a key names another method. An atom's number is its place in the cell, and a bonded neighbour is any atom within about 1.3 times the sum of the covalent radii, which at a saddle can be a mere contact. Energies count from the surface before the step, with any arriving gas far away. An imaginary wavenumber is from DFT's curvature along a direction that the optimiser's model gave, so its size is roughly a lower limit. Stiff vibrations are the harmonic ones above 1300 cm⁻¹, of the atoms around the reacting bonds alone. A slab's gap and edges are those of the whole thin slab at its k-points, surface states and underside included, so they aren't the material's own. Where a molecule has no bound empty level, its LUMO is a state of its box. The dipole is the whole cell's, and is positive where its positive end is on top. Bader's charges are from VASP's smooth valence density, in basins that critic2 found, and in tests lay up to 0.23 e from those of our DFT code (about 6% of Si's, and 10% of H's). ", "in_order": [{"state": "the surface before the step", "is": "a minimum", "lengths_Å": {"O105–H109": 0.96}, "stiff_vibrations_per_cm": [3773], "bonded_neighbours_Å": {"O105": "H109 0.96, Si81 1.63", "H109": "O105 0.96"}, "bader_charges_e": {"O105": -1.49, "H109": 0.69}, "gap_eV": {"r²SCAN+rVV10": 6.71, "HSE06-D3(BJ)": 7.75}, "band_edges_from_the_vacuum_eV": {"r²SCAN+rVV10": {"highest_filled": -8.31, "lowest_empty": -1.6}, "HSE06-D3(BJ)": {"highest_filled": -9.2, "lowest_empty": -1.44}}, "dipole_e_Å": -0.1}, {"state": "the arriving gas", "is": "a molecule of Al₂Cl₆", "lengths_Å": {"Al113–Cl114": 2.07, "Al113–Cl116": 2.26}, "bonded_neighbours_Å": {"Al113": "Cl114 2.07, Cl115 2.07, Cl120 2.26, Cl116 2.26", "Cl114": "Al113 2.07", "Cl116": "Al117 2.26, Al113 2.26"}, "bader_charges_e": {"Al113": 2.38, "Cl114": -0.78, "Cl116": -0.81}, "homo_lumo_gap_eV": {"r²SCAN+rVV10": 6.91, "HSE06-D3(BJ)": 7.5}}, {"state": "the adsorbed complex", "is": "a minimum off the path, the lowest that was found with the gas whole, which may lie at another site", "energy_eV": -1.28, "lengths_Å": {"Al113–Cl114": 2.1, "Al113–Cl116": 2.29, "Al113–O105": 1.94, "Al113–Si81": 3.26}}, {"state": "the path's start", "is": "a minimum", "energy_eV": -1.35, "lengths_Å": {"H109–Cl114": 2.59, "Al113–O105": 1.96, "O105–H109": 0.99, "Al113–Cl114": 2.13, "Al113–Cl116": 5.96}, "stiff_vibrations_per_cm": [3341], "bonded_neighbours_Å": {"O105": "H109 0.99, Si81 1.70, Al113 1.96", "H109": "O105 0.99", "Al113": "O98 1.89, O105 1.96, Cl115 2.12, Cl114 2.13, Cl120 2.62", "Cl114": "Al113 2.13", "Cl116": "Al117 2.08"}, "bader_charges_e": {"O105": -1.55, "H109": 0.71, "Al113": 2.44, "Cl114": -0.78, "Cl116": -0.8, "sum over the atoms from the gas": 0.09}, "gap_eV": {"r²SCAN+rVV10": 5.76, "HSE06-D3(BJ)": 6.62}, "dipole_e_Å": -0.87, "other_bonds_since_the_reactants": "O98–Al113 formed"}, {"state": "the saddle", "is": "a saddle", "energy_eV": -0.82, "lengths_Å": {"H109–Cl114": 1.43, "Al113–O105": 1.78, "O105–H109": 1.38, "Al113–Cl114": 2.51, "Al113–Cl116": 4.97}, "angles_deg": {"O105–H109–Cl114": 141, "Al113–Cl114–H109": 60, "H109–O105–Al113": 86, "Cl114–Al113–O105": 74, "Cl116–Al113–O105": 168}, "imaginary_wavenumber_per_cm": 410, "stiff_vibrations_per_cm": [1578], "bonded_neighbours_Å": {"O105": "Si81 1.64, Al113 1.78", "H109": "Cl114 1.43", "Al113": "O105 1.78, O98 1.93, Cl115 2.12, Cl120 2.29, Cl114 2.51", "Cl114": "H109 1.43, Al113 2.51", "Cl116": "Al117 2.08"}, "bader_charges_e": {"O105": -1.55, "H109": 0.5, "Al113": 2.45, "Cl114": -0.56, "Cl116": -0.79}, "gap_eV": {"r²SCAN+rVV10": 5.99, "HSE06-D3(BJ)": 6.81}, "dipole_e_Å": -0.65, "other_bonds_since_the_reactants": "O98–Al113 formed"}, {"state": "the path's end", "is": "a minimum", "energy_eV": -1.06, "lengths_Å": {"H109–Cl114": 1.3, "Al113–O105": 1.72, "O105–H109": 1.88, "Al113–Cl114": 3.83, "Al113–Cl116": 5.08}, "stiff_vibrations_per_cm": [2686], "bonded_neighbours_Å": {"O105": "Si81 1.62, Al113 1.72", "H109": "Cl114 1.30", "Al113": "O105 1.72, O98 1.86, Cl115 2.11, Cl120 2.22", "Cl114": "H109 1.30", "Cl116": "Al117 2.08"}, "bader_charges_e": {"O105": -1.61, "H109": 0.36, "Al113": 2.45, "Cl114": -0.37, "Cl116": -0.78}, "gap_eV": {"r²SCAN+rVV10": 6.17, "HSE06-D3(BJ)": 7.01}, "dipole_e_Å": -0.62, "other_bonds_since_the_reactants": "O98–Al113 formed"}, {"state": "the surface after the step", "is": "a minimum", "lengths_Å": {"Al113–O105": 1.7, "Al113–Cl116": 5.06}, "bonded_neighbours_Å": {"O105": "Si81 1.61, Al113 1.70", "Al113": "O105 1.70, O98 1.86, Cl115 2.11, Cl120 2.22", "Cl116": "Al117 2.08"}, "bader_charges_e": {"O105": -1.61, "Al113": 2.44, "Cl116": -0.79}, "gap_eV": {"r²SCAN+rVV10": 6.11, "HSE06-D3(BJ)": 6.95}, "band_edges_from_the_vacuum_eV": {"r²SCAN+rVV10": {"highest_filled": -8.27, "lowest_empty": -2.15}, "HSE06-D3(BJ)": {"highest_filled": -8.92, "lowest_empty": -1.96}}, "dipole_e_Å": -0.58, "other_bonds_since_the_reactants": "O98–Al113 formed"}, {"state": "the leaving gas", "is": "a molecule of HCl", "lengths_Å": {"H109–Cl114": 1.28}, "stiff_vibrations_per_cm": [2973], "bonded_neighbours_Å": {"H109": "Cl114 1.28", "Cl114": "H109 1.28"}, "bader_charges_e": {"H109": 0.29, "Cl114": -0.29}, "homo_lumo_gap_eV": {"r²SCAN+rVV10": 7.8, "HSE06-D3(BJ)": 8.31}}]}, "structures": {"about": "Positions in Å of the reacting groups and the atoms that hold them, with the vacuum along +z. The slab is periodic in its plane, so two bonded atoms may be printed a cell apart. The minima and saddles are r²SCAN+rVV10's.", "the path's start": "Si81 5.02 12.19 12.65; O98 1.62 11.13 14.01; O105 4.52 11.24 13.97; H109 4.90 10.32 13.93; Al113 3.05 11.19 15.25; Cl114 3.87 9.44 16.14; Cl115 3.30 13.21 15.87; Cl116 -2.13 10.69 18.16; Al117 -0.80 10.50 16.56; Cl118 -0.96 12.15 15.14; Cl119 -0.96 8.70 15.44; Cl120 1.27 10.85 17.15", "the saddle": "Si81 5.00 12.26 12.70; O98 1.70 11.33 13.78; O105 4.55 11.49 14.07; H109 5.27 10.97 15.12; Al113 3.11 11.23 15.09; Cl114 5.08 10.42 16.43; Cl115 2.61 12.93 16.24; Cl116 -0.24 9.92 18.51; Al117 -0.18 9.78 16.44; Cl118 -0.72 11.62 15.45; Cl119 -1.20 8.15 15.54; Cl120 2.03 9.38 15.91", "the path's end": "Si81 5.02 12.24 12.74; O98 1.61 11.36 13.77; O105 4.59 11.49 14.11; H109 5.81 10.62 15.25; Al113 3.07 11.53 14.91; Cl114 6.30 9.97 16.26; Cl115 2.84 13.25 16.09; Cl116 0.19 9.75 18.71; Al117 0.26 9.84 16.63; Cl118 -0.44 11.71 15.80; Cl119 -0.56 8.27 15.50; Cl120 2.56 9.76 16.15"}, "notes_on_the_results": {"doubts": ["One of the potential's lowest adsorbed complexes reacted as DFT relaxed it, by this step or another, so there may be a way with no barrier, or a deeper well before the saddle.", "The path starts where Al113–Cl116 parted already. No path up to there was converged, so a higher saddle may come first."]}, "run_times": ["search for the step's paths with the learned potential PET-MAD and D3(BJ) (120 atoms): 6,688 s on 16 vCPUs (AMD EPYC).", "first guesses at the step's saddles with the learned potential PET-MAD and D3(BJ) (120 atoms): 578 s on 16 vCPUs (AMD EPYC).", "searches for saddles and their ends with a learned potential, and not DFT, 3 runs (120 atoms): 51 to 517 s each on one shared H100.", "turning groups about their bonds, with no energies: 4 s on 4 vCPUs (AMD EPYC).", "relaxations with a learned potential, and not DFT, 2 runs (118 to 120 atoms): 39 to 68 s each on one shared H100.", "checks of the proposed structures with the learned potential PET-MAD and D3(BJ), 2 runs (120 atoms): 30 to 511 s each on 8 vCPUs (AMD EPYC, AMD EPYC 9755).", "r²SCAN+rVV10 relaxation in VASP, with the learned potential PET-MAD choosing the steps, 6 runs (112 to 120 atoms): 342 to 1,159 s each on 32 vCPUs (AMD EPYC, Intel Xeon).", "r²SCAN+rVV10 single point in VASP, after a rough start in RPBE, 15 runs (112 to 120 atoms): 245 to 440 s each on 32 vCPUs (AMD EPYC, Intel Xeon).", "r²SCAN+rVV10 relaxation of a molecule in VASP, with the learned potential PET-MAD choosing the steps (8 atoms): 113 s on 8 vCPUs (Intel Xeon).", "r²SCAN+rVV10 single point of a molecule in VASP, after a rough start in RPBE, 2 runs (2 to 8 atoms): 85 to 114 s each on 8 vCPUs (AMD EPYC, Intel Xeon).", "r²SCAN+rVV10 search for saddles and their ends in VASP, with the learned potential PET-MAD choosing the steps, 3 runs (120 atoms): 18,926 to 31,246 s each on 32 vCPUs (Intel Xeon).", "r²SCAN+rVV10 relaxation in VASP, by a preconditioned L-BFGS, 6 runs (112 to 118 atoms): 872 to 3,683 s each on 32 vCPUs (AMD EPYC, Intel Xeon).", "search for the lowest product with the learned potential PET-MAD and D3(BJ) (120 atoms): 621 s on 16 vCPUs (AMD EPYC 9755).", "r²SCAN+rVV10 relaxation of a molecule in VASP, by a preconditioned L-BFGS (2 atoms): 48 s on 8 vCPUs (AMD EPYC).", "rev-vdW-DF2 single point in VASP, after a rough start in RPBE, 6 runs (112 to 120 atoms): 205 to 312 s each on 16 vCPUs (AMD EPYC).", "RPBE single point in VASP, after a rough start in RPBE, 6 runs (112 to 120 atoms): 156 to 296 s each on 16 vCPUs (AMD EPYC, Intel Xeon).", "HSE06-D3(BJ) single point in VASP, after a rough start in RPBE, 6 runs (112 to 120 atoms): 515 to 976 s each on 32 vCPUs (AMD EPYC, Intel Xeon).", "rev-vdW-DF2 single point of a molecule in VASP, after a rough start in RPBE, 2 runs (2 to 8 atoms): 83 to 101 s each on 8 vCPUs (AMD EPYC, Intel Xeon).", "RPBE single point of a molecule in VASP, after a rough start in RPBE, 2 runs (2 to 8 atoms): 31 to 56 s each on 8 vCPUs (AMD EPYC, Intel Xeon).", "HSE06-D3(BJ) single point of a molecule in VASP, after a rough start in RPBE, 2 runs (2 to 8 atoms): 51 to 69 s each on 8 vCPUs (AMD EPYC, Intel Xeon).", "r²SCAN+rVV10 force constants by finite differences in VASP, 5 runs (112 to 120 atoms): 2,427 to 9,277 s each on 32 vCPUs (AMD EPYC, Intel Xeon).", "r²SCAN+rVV10 force constants by finite differences in VASP, 2 runs (2 to 8 atoms): 317 to 2,156 s each on 8 vCPUs (AMD EPYC, Intel Xeon)."]}